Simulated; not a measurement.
{"formula": "Ba3In2As4", "space_group": "C2/c", "property": "lattice thermal conductivity", "of": {"temperature_K": 600}, "method": {"name": "the phonons' Boltzmann equation with three-phonon, four-phonon and isotope scattering, and wave-like tunnelling between branches, on forces from r²SCAN+rVV10", "program": "The DFT code, phono3py 4.13 and FourPhonon 1.3, with our own scripts for the force constants", "known_error": "In our test of r²SCAN near 300 K on 7 crystals with such strongly damped phonons, it was typically a factor of 1.4 from the measured value, and mostly too low."}, "notes": ["The crystal is taken as perfectly ordered, and any mixing of its elements on one kind of site, as in a solid solution, would usually lower the conductivity, and greatly if their masses differ widely.", "The conductivity is a mean over directions, for the perfect lattice as it is at 0 K, whether or not that survives to this temperature.", "The force constants were fitted to the forces in 78 randomly displaced supercells, with Born charges found by perturbation theory with r²SCAN.", "The strongest bonds set the cubic forces' share, which says little of a loosely held atom.", "The carriers' medians are weighted by the heat that each mode carries, and that of the free path needn't be the product of the other two. These medians follow whichever modes still carry the heat, so more scattering can raise them.", "Branches are counted from the lowest at each wavevector.", "The phonons' mesh has 450 wavevectors, and a listed mode's share of the heat is that of all its equivalent wavevectors together. The modes nearest Γ also stand for the longer waves that the mesh misses, so their shares, and those of the lowest frequencies, depend on the mesh. The four-phonon rates are sampled at random, so the lifetime and share of a mode that is scattered mostly that way can be far off.", "Tunnelling between branches is in the conductivity, and is left out of the shares of the heat and of the medians.", "An element's sites are numbered in the order in which the structure lists them.", "Wavevectors q are in the reciprocal axes of the conventional cell.", "The remaining notes are on the crystal's structure and ground state.", "The gap in r²SCAN+rVV10 is typically 20 to 30% too narrow, by our tests."], "caution": "Some of these results are doubtful; see the notes after them.", "values": {"conductivity_W_per_m_K": 0.61, "conductivity_by_axis_W_per_m_K": {"a": 0.65, "b": 0.65, "c": 0.52}, "principal_conductivities_W_per_m_K": [0.5, 0.65, 0.68], "isotopically_pure_conductivity_W_per_m_K": 0.61, "conductivity_in_100_nm_grains_W_per_m_K": 0.52, "conductivity_by_axis_within_one_100_nm_grain_W_per_m_K": {"a": 0.53, "b": 0.57, "c": 0.45}, "frequency_below_which_heat_is_carried_in_100_nm_grains_cm-1": {"50%": 31, "90%": 89}, "percent_of_heat_by_the_lowest_three_branches_in_100_nm_grains": 64, "lattice_thermal_diffusivity_mm2_per_s": 0.47, "isochoric_heat_capacity_MJ_per_m3_K": 1.28, "heat_carriers": {"median_free_path_nm": 14, "median_speed_km_per_s": 1.8, "median_lifetime_ps": 6.9, "percent_of_heat_capacity_that_carries_half_the_heat": 0.51}, "frequency_below_which_heat_is_carried_cm-1": {"50%": 27, "90%": 82}, "percent_of_heat_by_frequency_cm-1": {"0 to 20": 33, "20 to 40": 37, "40 to 60": 9, "60 to 80": 10, "80 to 100": 5, "100 to 120": 2, "over 120": 4}, "percent_of_heat_by_branch": {"1": 20, "2": 32, "3": 18, "4": 2, "5": 2, "6": 1, "7 to 54": 24}, "modes_that_carry_the_most_heat": [{"branch": 1, "at": "q = (1/5, 0, 0)", "equivalent_wavevectors": 2, "frequency_cm-1": 9, "speed_km_per_s": 2.2, "lifetime_ps": 62, "percent_of_heat": 3.4}, {"branch": 2, "at": "q = (0, 0, 1/9)", "equivalent_wavevectors": 2, "frequency_cm-1": 10, "speed_km_per_s": 2.3, "lifetime_ps": 47, "percent_of_heat": 3.2}, {"branch": 2, "at": "q = (0, 1/5, 0)", "equivalent_wavevectors": 2, "frequency_cm-1": 12, "speed_km_per_s": 2.0, "lifetime_ps": 47, "percent_of_heat": 3.2}, {"branch": 3, "at": "q = (1/5, 0, 0)", "equivalent_wavevectors": 2, "frequency_cm-1": 18, "speed_km_per_s": 3.7, "lifetime_ps": 20, "percent_of_heat": 3.1}, {"branch": 3, "at": "q = (1/5, 1/5, 0)", "equivalent_wavevectors": 4, "frequency_cm-1": 29, "speed_km_per_s": 3.7, "lifetime_ps": 7.7, "percent_of_heat": 2.6}, {"branch": 2, "at": "q = (1/5, 0, 0)", "equivalent_wavevectors": 2, "frequency_cm-1": 9, "speed_km_per_s": 2.0, "lifetime_ps": 52, "percent_of_heat": 2.3}, {"branch": 3, "at": "q = (0, 1/5, 0)", "equivalent_wavevectors": 2, "frequency_cm-1": 25, "speed_km_per_s": 4.0, "lifetime_ps": 7.8, "percent_of_heat": 2.0}, {"branch": 2, "at": "q = (1/5, 1/5, 0)", "equivalent_wavevectors": 4, "frequency_cm-1": 18, "speed_km_per_s": 2.4, "lifetime_ps": 14, "percent_of_heat": 2.0}], "heat_capacity_weighted_anharmonic_linewidth_percent_of_frequency": 5.0, "cubic_forces_at_classical_thermal_displacements_percent_of_harmonic": 28, "four_phonon_percent_of_heat_carrying_phonons_scattering": 19, "tunnelling_percent_of_conductivity": 29}, "structure": {"cell": {"a": 14.335, "b": 11.154, "c": 7.217, "beta": 90.31}, "sites": [["Ba", "4e", 0, 0.0982, 0.25], ["Ba", "8f", 0.1232, 0.3716, 0.9581], ["In", "8f", 0.204, 0.1231, 0.5835], ["As", "8f", 0.114, 0.3266, 0.472], ["As", "8f", 0.1568, 0.0874, 0.9343]], "relaxed_in": "r²SCAN+rVV10", "starting_structure": "a calculated one from the Open Quantum Materials Database"}, "ground_state": {"method": "r²SCAN+rVV10", "program": "dft", "energy_above_hull_meV_per_atom": 0, "magnetic_order": "none"}, "notes_on_the_results": {"notes": ["The direction of the lowest principal value lies 22° from the normal to a and b.", "The conductivity would be 20% higher without four-phonon scattering, and unchanged in the relaxation-time approximation.", "Our own correction for the longest sound waves, which phono3py's mesh samples poorly, gives 11% of the conductivity.", "The grains' walls are taken to scatter every phonon. The conductivity in grains includes 0.18 W/(m K) of tunnelling, which was calculated again with the walls' scattering added to the modes' widths. The values by axis within one grain include tunnelling.", "Tunnelling isn't calculated again for the mean values without four-phonon scattering and with one isotope of each element, but is held at 0.18 W/(m K).", "By the fitted force constants, the lowest optical mode at Γ is 40 cm⁻¹, moving the atoms mostly along c, with 93% of its kinetic energy on Ba (88% on Ba2); and the lowest mode of the waves that double the cell, at q = (1/2, 1/2, 0), is 30 cm⁻¹, moving the atoms mostly along c, with 35% of its kinetic energy on As (21% on As2 and 14% on As1), 35% on Ba (21% on Ba1 and 13% on Ba2) and 31% on In. Under 40 cm⁻¹ the fit can be off by tens of cm⁻¹, and can hide a weak instability. A mode can be low because its atoms are heavy, so these shares needn't show which atom is held most loosely.", "At 600 K its phonons are strongly damped. Heat then also shifts their frequencies, which is left out, and can change the value by a third or more.", "A separate calculation of its harmonic spectrum, by frozen waves, found no imaginary mode at its own wavevectors."]}, "run_times": {"this_property": ["Drawing of randomly displaced supercells: 2 s on 4 vCPUs (AMD EPYC).", "r²SCAN+rVV10 single point, 82 runs: from 9 s (54 atoms, 4 k-points) to 61 s (90 atoms, 2×2×2 k-mesh) on 16 vCPUs, summing to 30 min.", "r²SCAN DFPT permittivity and Born charges with their ground state (18 atoms, 48 k-points, 150-point k-mesh for the density and further k-points of its own for the field's response): 3.8 min on 16 vCPUs (AMD EPYC).", "phono3py and FourPhonon, phonon Boltzmann transport with three-phonon scattering and randomly sampled four-phonon processes, after a fit of force constants to given forces (18 atoms, 450 three-phonon q-points): 6.5 min on 16 vCPUs (AMD EPYC).", "Together these used 11 vCPU-hours."]}}